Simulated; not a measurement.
{"formula": "Fe(SO4)2", "space_group": "C2/m", "property": "effective masses", "method": {"name": "r²SCAN+U+rVV10 without spin–orbit coupling or phonons, as the bare bands' conductivity masses, averaged over each edge's carriers at 300 K", "program": "The DFT code and BoltzTraP2 26.3.1"}, "notes": ["A carrier's mass is the harmonic mean over directions.", "The distance to the next band is the least at one k-point, among the states within 0.1 eV of the edge.", "The moments are held in their order, which a real crystal may have lost at 300 K. Another order, even of nearly the same energy, can halve or double a heavy mass.", "Values are capped at 50 mₑ. A heavier mass is only rough, and the interpolation's noise can make it far too light.", "These masses can depend strongly on the U, and with the same U two codes differed by a quarter in one of our tests. Real carriers in such a crystal may hop as small polarons, which are left out.", "The remaining notes are on the crystal's structure and ground state.", "In our tests on oxides, the gap in r²SCAN with a U missed measured ones by 0.5 eV on average, and was about as often too wide as too narrow.", "r²SCAN+U+rVV10 can choose the wrong magnetic order, or give one to a crystal that really has none."], "caution": "Some of these results are doubtful; see the notes after them.", "structure": {"cell": {"a": 9.191, "b": 6.62, "c": 4.612, "beta": 96.75}, "sites": [["Fe", "2a", 0, 0, 0], ["S", "4i", 0.2014, 0, 0.6581], ["O", "4i", 0.1661, 0, 0.3399], ["O", "4i", 0.3541, 0, 0.7504], ["O", "8j", 0.118, 0.1727, 0.7894]], "relaxed_in": "r²SCAN+U+rVV10 (U = 2.5 eV on Fe)", "starting_structure": "a calculated one from the Alexandria database"}, "values": {"electron_mass_mₑ": 5.1, "electron_masses_by_direction_mₑ": {"at 17° from [10−1]": 2.1, "along b": 9.1, "at 20° from [101]": "over 50"}, "electron_density_of_states_mass_mₑ": 8.4, "effective_density_of_conduction_states_at_300_K_per_cm3": 6.1e+20, "distance_to_the_next_conduction_band_of_its_spin_eV": 1.33, "hole_mass_mₑ": 11, "hole_masses_by_direction_mₑ": {"at 2° from the normal to the ab plane": 4.5, "at 2° from a": 32, "along b": "over 50"}, "hole_density_of_states_mass_mₑ": 13, "effective_density_of_valence_states_at_300_K_per_cm3": 1.2e+21, "distance_to_the_next_valence_band_of_its_spin_eV": 0.04}, "ground_state": {"method": "r²SCAN+U+rVV10", "program": "dft", "energy_above_hull_meV_per_atom": 153, "magnetic_order": "antiferromagnetic"}, "notes_on_the_results": {"notes": ["Electrons: 2.09 mₑ at 17° from [10−1], 9.11 along b and 1900 at 20° from [101], with a harmonic mean of 5.09. Their density-of-states mass, with all bands and valleys, is 8.37 mₑ. At the edge's own wavevector, the next band of its spin lies 1.45 eV higher. Among the states within 0.1 eV of the edge, that vertical distance falls to about 1.33 eV.", "Holes: 4.48 mₑ at 2° from the normal to the ab plane, 31.7 at 2° from a and 60 along b, with a harmonic mean of 11.1. Their density-of-states mass, with all bands and valleys, is 13.0 mₑ. At the edge's own wavevector, the next band of its spin lies 0.21 eV lower. Among the states within 0.1 eV of the edge, that vertical distance falls to about 0.04 eV.", "The gap of these bands, 0.71 eV, is well under HSE06's, 1.71, but HSE06 can overstate the gaps of such compounds, so either may be the nearer.", "The magnetic cell is twice as large as the crystal's primitive cell. That folds the bands, so the next band can be the same one, brought from another wavevector.", "The remaining notes are on the crystal's structure and ground state.", "The crystal's relaxation moved far from the starting structure."], "on_the_method": {"known_error": "We have no test on magnets or on bands as narrow as its electrons' and holes', whose masses depend strongly on the functional and the U, and whose real carriers often hop as small polarons."}}, "run_times": {"this_property": ["r²SCAN+U+rVV10 single point with band energies, 6 runs (22 atoms, 144 k-points, spin-polarised): from 9 s (bands at 1 k-point) to 74 s (bands at 320 k-points) on 16 vCPUs, summing to 3.9 min.", "BoltzTraP2, band interpolation and Boltzmann transport (22 atoms, 14 bands, 348 irreducible k-points): 11 s on 4 vCPUs (Intel Xeon).", "Together these used 63 vCPU-minutes."]}}